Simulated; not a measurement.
{"formula": "ScInMo2O8", "space_group": "P-3m1", "property": "lattice thermal conductivity", "of": {"temperature_K": 300}, "method": {"name": "harmonic phonons by finite displacements in r²SCAN+U", "program": "Our DFT code for the forces and phonopy 4.13 for the interpolation, with our own scripts for the force constants and sums", "known_error": "In our tests of r²SCAN, 11 of 136 crystals with a measured structure had an imaginary mode, and in 7 crystals whose lowest mode was at 20i to 73i cm⁻¹, VASP's lay within 9 cm⁻¹ of it."}, "notes": ["The remaining notes are on the crystal's structure and ground state.", "In our tests on oxides, the gap in r²SCAN with a U missed measured ones by 0.5 eV on average, and was about as often too wide as too narrow."], "caution": "Some of these results are doubtful; see the notes after them.", "values": {"conductivity_W_per_m_K": null}, "structure": {"cell": {"a": 5.82, "c": 7.285}, "sites": [["Sc", "1a", 0, 0, 0], ["In", "1b", 0, 0, 0.5], ["Mo", "2d", "1/3", "2/3", 0.2497], ["O", "2d", "1/3", "2/3", 0.4859], ["O", "6i", 0.1655, 0.8345, 0.1725]], "relaxed_in": "r²SCAN+U (U = 2.7 eV on Mo)", "starting_structure": "a calculated one from the Open Quantum Materials Database"}, "ground_state": {"method": "r²SCAN+U", "program": "our DFT code", "energy_above_hull_meV_per_atom": 150, "magnetic_order": "none"}, "notes_on_the_results": {"notes": ["No conductivity was calculated, since the Boltzmann equation needs every phonon to be real.", "There are imaginary modes at 3 of the 4 wavevectors that were calculated. The lowest calculated mode is 57i cm⁻¹ at M. It has 58% of its kinetic energy on O and 38% on In. O moves furthest. So the crystal would distort at 0 K, unless zero-point motion prevents it. Heat can make such a structure stable, which harmonic phonons can't show."]}, "run_times": {"this_property": ["Our DFT code, r²SCAN+U single point (12 atoms, 144 k-points): 11 s on 4 vCPUs (AMD EPYC).", "Our DFT code, r²SCAN+U single point, 41 runs: from 8 s (12 atoms, 144 k-points) to 29 s (24 atoms, 72 k-points) on 16 vCPUs (AMD EPYC), summing to 14 min.", "Our DFT code, r²SCAN+U DFPT permittivity and Born charges with their ground state (12 atoms, 4×4×4 k-mesh, further k-points of its own for the field's response): 10 s on 16 vCPUs (AMD EPYC).", "phonopy, phonon spectrum and thermal properties from given force constants (12 atoms): 3 s on 4 vCPUs (AMD EPYC).", "phonopy, phonon density of states from given force constants (12 atoms): 2 s on 4 vCPUs (AMD EPYC).", "Together these used 3.7 vCPU-hours."]}}